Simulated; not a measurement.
{"formula": "C14H14N6O", "space_group": "Cc", "property": "Bader charges", "method": {"name": "r²SCAN+rVV10, with Bader's analysis of an all-electron density by linearised augmented plane waves (LAPW), on the structure that was relaxed by PAW", "program": "dft", "known_error": "We give no figure for the error by LAPW, which is used since the crystal has a C–C bond under 1.3 Å. How the electrons of a short C–C bond, triple or double, are divided between its two carbons is sensitive to the method and the basis, so those carbons' own charges are less sure than an element's mean."}, "notes": ["Sites are numbered by element in the order of the structure's list, and are given only where an element's atoms differ by 0.05 e or more.", "A Bader charge is not an oxidation state: in a salt it's usually smaller, and in an alloy it also counts how the atoms share the space.", "Our own script averages the atoms' charges, and gives any maximum of the density on a bond between two like atoms of a non-metal or metalloid to those atoms.", "The remaining notes are on the crystal's structure and ground state.", "In a crystal of molecules, the gap in r²SCAN+rVV10 was typically 35 to 45% narrower than by G₀W₀ in our tests."], "values": {"mean_charges_e": {"C": 0.32, "H": 0.09, "O": -1.09, "N": -0.78}, "charges_of_unlike_sites_e": {"C1": -0.32, "C2": 0.51, "C3": -0.06, "C4": -0.02, "C5": 0.41, "C6": -0.01, "C7": 0.41, "C8": 0.51, "C9": 1.07, "C10": 0.43, "C11": -0.03, "C12": 0.58, "C13": 0.51, "C14": 0.57, "H1": 0.06, "H2": 0.12, "H3": 0.06, "H4": 0.2, "H5": 0.13, "H6": 0.11, "H7": 0.08, "H8": 0.07, "H9": 0.05, "H10": 0.08, "H11": 0.07, "H12": 0.05, "H13": 0.07, "H14": 0.09, "N1": -0.73, "N2": -0.85, "N3": -0.83, "N4": -0.73, "N5": -0.83, "N6": -0.74}, "mean_basin_volumes_Å3": {"C": 11.0, "H": 6.1, "O": 13.8, "N": 12.3}}, "structure": {"cell": {"a": 13.181, "b": 12.17, "c": 8.372, "beta": 98.69}, "sites": [["C", "4a", 0, 0.0104, 0], ["C", "4a", 0.0383, 0.3301, 0.2901], ["C", "4a", 0.0652, 0.0362, 0.4391], ["C", "4a", 0.0609, 0.4431, 0.2867], ["C", "4a", 0.1244, 0.2797, 0.8722], ["C", "4a", 0.1275, 0.2618, 0.711], ["C", "4a", 0.1512, 0.4495, 0.224], ["C", "4a", 0.2325, 0.2603, 0.6973], ["C", "4a", 0.2619, 0.6932, 0.6148], ["C", "4a", 0.2688, 0.1003, 0.1401], ["C", "4a", 0.3058, 0.0307, 0.2649], ["C", "4a", 0.3528, 0.3862, 0.1342], ["C", "4a", 0.3556, 0.1, 0.3867], ["C", "4a", 0.4139, 0.4426, 0.5673], ["H", "4a", 0.0181, 0.5109, 0.325], ["H", "4a", 0.061, 0.2853, 0.9393], ["H", "4a", 0.0634, 0.2516, 0.6162], ["H", "4a", 0.1208, 0.0779, 0.3807], ["H", "4a", 0.1975, 0.4818, 0.6976], ["H", "4a", 0.2232, 0.0856, 0.0243], ["H", "4a", 0.2677, 0.2486, 0.59], ["H", "4a", 0.2982, 0.0575, 0.7668], ["H", "4a", 0.3755, 0.4028, 0.2626], ["H", "4a", 0.3875, 0.3669, 0.504], ["H", "4a", 0.3957, 0.0784, 0.5048], ["H", "4a", 0.4156, 0.3435, 0.0886], ["H", "4a", 0.4364, 0.423, 0.6954], ["H", "4a", 0.4734, 0.2103, 0.8302], ["O", "4a", 0.3276, 0.484, 0.0472], ["N", "4a", 0.1094, 0.2698, 0.2343], ["N", "4a", 0.1782, 0.3445, 0.1952], ["N", "4a", 0.2236, 0.2883, 0.9447], ["N", "4a", 0.2912, 0.2761, 0.8394], ["N", "4a", 0.2985, 0.2029, 0.1891], ["N", "4a", 0.3504, 0.2048, 0.3413]], "relaxed_in": "r²SCAN+rVV10", "starting_structure": "a measured one from the Crystallography Open Database"}, "ground_state": {"method": "r²SCAN+rVV10", "program": "dft", "energy_above_hull_meV_per_atom": 360, "magnetic_order": "none"}, "notes_on_the_results": {"notes": ["The remaining notes are on the crystal's structure and ground state.", "Its volume ends 5% smaller than in the measured structure from which it began. The calculation leaves out thermal and zero-point expansion."]}, "run_times": {"this_property": ["r²SCAN+rVV10 all-electron LAPW single point with Bader charges (70 atoms, 60 k-points): 13 min on 16 vCPUs (Intel Xeon)."]}}